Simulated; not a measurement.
{"step": "Ru(acac)(CO)2* → Ru(acac)(CO)* + CO*", "abbreviations": {"acac": "acetylacetonate, C5H7O2"}, "face": "RuAl(110)", "about": "Part of a network of reactions for the thermal atomic layer deposition of RuAl on itself. The slab was cut from the crystal at rev-vdW-DF2's lattice (a = 2.993 Å), and is 6.3 Å thick, with its lowest 50% of atoms held and Al and Ru outermost. In rev-vdW-DF2 its surface energy is 42% above that of the lowest face that was tried, (100), at chemical potentials midway between those of the film's equilibria with its two neighbouring solids. In rev-vdW-DF2's tests of this slab with Cl, CO and an adatom, a finer k-mesh than the energies' moved an energy of adsorption by up to 0.007 eV (0.4%), a wider cell (where the site was the same) by 0.01 eV (0.6%), and more held layers by 0.05 eV (2.7%), where the percentages are of those energies' mean size. The clean slab has no moment in rev-vdW-DF2, but r²SCAN+rVV10 has a magnetic state that is 1 meV an atom lower, which isn't used.", "method": "Plane-wave PAW DFT in our DFT code. rev-vdW-DF2 made the structures and vibrations, from starts that learned potentials proposed, and r²SCAN+rVV10, optB88-vdW and RPBE are single points on those structures. optB88-vdW is close kin to rev-vdW-DF2, so their agreement shows little, and RPBE has no dispersion, so it binds large fragments too weakly. A star marks what is adsorbed. Each fragment is alone in its cell on a clean face, where a film that grows is crowded and rough. Energies are electronic, with no zero-point energy unless they say so. The slab is Al56Ru56, with its lowest 56 atoms held, in a cell of 1.77 nm² by 25 Å, with a dipole correction. Its k-mesh is 2×2 shifted for structures and 3×3 shifted for energies, which are extrapolated from a Gaussian smearing of 0.2 eV. Each energy had a search for lower electronic states. rev-vdW-DF2's also tested for a magnet, and the other methods have spin only where it found one. Wavenumbers are with the slab held still, so by the reduced mass the stretch of a bond to one of its atoms is too low, by up to about half where that atom is much the lighter. Reactants and products are each at their lowest found, and apart, from runs that aren't among those timed here. Atoms count as bonded within 1.22 times the sum of their covalent radii plus 0.1 Å, and hollows of different stacking aren't told apart.", "search": "The learned potential PET-MAD began 18 scans and 40 guesses with the bonds half made, and refined the lowest, which it also tried at 24 other places. Another learned potential climbed from 32 copies of the lowest tops. DFT tried 3 of the lowest paths, and a lower one may exist. Moves between sites and conformers are taken to be faster than the step. One calculator jumped between all these structures, which is the likely cause of any warning on its trajectory's energy.", "known_errors": ["Against 15 barriers of small molecules on Ru, Rh, Ir and NiAl, derived from measurements (three are those of functionals that match molecular beams, one of them RPBE), the mean absolute error was 0.41 eV (46% of the mean size) in rev-vdW-DF2, 0.50 (55%) in r²SCAN+rVV10, 0.35 (39%) in optB88-vdW and 0.16 (18%) in RPBE. On average rev-vdW-DF2 put the 7 from the gas 0.56 eV (77%) too low, the 5 splittings on the surface 0.29 eV (31%) too low and the 3 recombinations 0.28 eV (22%) too high. In rev-vdW-DF2, 29 differences between them of over 0.2 eV (0.87 on average) were 58% off, and 86% had the right sign. So rev-vdW-DF2 missed our pass mark (0.2 eV and 25%, with differences under 50% off and 85% right in sign). RPBE met it. Trends between faces are barely tested. No measured case had a halogen, a precursor or a large ligand, or was on Mo or a silicide.", "In all 26 whole reactions that were checked against tabulated enthalpies (of metal halides, carbonyls and RuO₄), all four methods put the way from the gaseous precursor to the film too far uphill, by a mean 1.6 to 1.9 eV a molecule (47% to 57% of the mean size). Their spread doesn't show this error, and how it's shared among the steps is unknown.", "A random 162 steps were searched again on PET-MAD alone, about three times as hard and from another seed. In rev-vdW-DF2 its top was over 0.1 eV lower (about 14% of a typical barrier) in 24, and that much higher in 11. Only 10 of the lower ones were converged saddles that lead to the products, and those were at most 0.5 eV lower.", "As a test of the program alone, VASP made r²SCAN+rVV10 single points on the same structures for 1099 steps of smaller fragments without spin. Its barriers differed from our DFT code's by a mean 0.004 eV (0.6% of their mean size), and by at most 0.03."], "outcome": "The top is a saddle that was converged on DFT's forces, with a negative curvature along its mode. DFT relaxations from its two sides gave the structures before and after it. Those could stop at 0.05 eV/Å, so either may be a shelf and no true minimum.", "top_above_the_reactants_eV": {"rev-vdW-DF2": 0.54, "r²SCAN+rVV10": 0.24, "optB88-vdW": 0.59, "RPBE": 0.91, "range": "0.67 eV, 118% of their mean size (0.35 eV without RPBE)"}, "reaction_energy_eV": {"rev-vdW-DF2": -0.36, "r²SCAN+rVV10": -0.49, "optB88-vdW": -0.29, "RPBE": -0.17, "range": "0.32 eV, 98% of their mean size (0.20 eV without RPBE)", "signs": "agree"}, "rates": {"about": "By transition-state theory, at kT/h over the highest in free energy of the top and the two sides, with no tunnelling, diffusion or count of equivalent paths. Where two fragments meet, a constant is per site, and is to be multiplied by both coverages. The adsorbate's atoms vibrate harmonically on a rigid slab, with imaginary modes and those under 50 cm⁻¹ raised to that, which understates the entropy of what is loosely bound.", "°C": [200, 300, 400], "forward": {"rev-vdW-DF2_zero_point_change_to_the_top_eV": -0.04, "rev-vdW-DF2_prefactor_over_the_top_at_300_°C_per_s": "8.5e+11", "log10_rate_constant_per_s": {"rev-vdW-DF2": [6.6, 7.5, 8.2], "r²SCAN+rVV10": [9.7, 10.1, 10.4], "optB88-vdW": [6.1, 7.1, 7.8], "RPBE": [2.6, 4.3, 5.4], "range": [7.1, 5.8, 5.0], "range_without_RPBE": [3.6, 3.0, 2.6]}}, "backward": {"rev-vdW-DF2_zero_point_change_to_the_top_eV": -0.02, "rev-vdW-DF2_prefactor_over_the_top_at_300_°C_per_s": "3.4e+12", "log10_rate_constant_per_s": {"rev-vdW-DF2": [3.0, 4.7, 5.9], "r²SCAN+rVV10": [4.8, 6.2, 7.1], "optB88-vdW": [3.3, 5.0, 6.1], "RPBE": [1.1, 3.2, 4.6], "range": [3.7, 3.0, 2.5], "range_without_RPBE": [1.8, 1.5, 1.2]}}}, "in_rev-vdW-DF2": {"apart": {"Ru(acac)(CO)2*": "Ru to 1 Al and 2 Ru; C to 1 Ru (×4); O to 1 Ru", "Ru(acac)(CO)*": "Ru to 2 Al and 2 Ru; C to 1 Ru (×3); O to 1 Ru; O to 1 Al and 1 Ru", "CO*": "C to 1 Ru"}, "along_the_path": {"before": {"eV_against_the_top_on_the_structures_mesh": -0.14, "parting_Ru1–O17_Å": 2.2, "bonded": "Ru to 2 Al and 2 Ru; O to 1 Ru (×2); C to 1 Ru (×3); O to 1 Al; C to 1 Al and 2 Ru"}, "top": {"eV_against_the_top_on_the_structures_mesh": 0.0, "parting_Ru1–O17_Å": 2.69, "bonded": "Ru to 2 Al and 2 Ru; O to 1 Ru (×2); C to 1 Ru (×3); O to 1 Al; C to 1 Al and 2 Ru"}, "after": {"eV_against_the_top_on_the_structures_mesh": -0.19, "parting_Ru1–O17_Å": 3.99, "bonded": "Ru to 2 Al and 2 Ru; O to 1 Ru (×2); C to 1 Ru (×3); O to 1 Al; C to 1 Al and 2 Ru"}}, "at_the_top": {"bonds_to_the_slab_Å": {"Ru1–Al(s)": [2.48, 2.56], "Ru1–Ru(s)": [2.74, 2.87], "O7–Ru(s)": [2.19], "C8–Ru(s)": [2.21], "C10–Ru(s)": [2.33], "O15–Al(s)": [1.93], "C16–Ru(s)": [1.86], "C18–Ru(s)": [2.02, 2.42], "C18–Al(s)": [2.45], "O19–Ru(s)": [2.25]}, "own_bonds_Å": {"C2–C6": 1.5, "Ru1–O7": 2.09, "C6–O7": 1.32, "C6–C8": 1.42, "C8–C10": 1.44, "C10–C11": 1.52, "Ru1–O15": 2.17, "C10–O15": 1.41, "C16–O17": 1.18, "Ru1–C18": 2.0, "C18–O19": 1.25}, "bader_charge_e": -2.14, "bader_charges_e": {"Ru1": 0.2, "C2": 0.01, "C6": 0.62, "O7": -1.09, "C8": -0.1, "C10": 0.32, "C11": 0.01, "O15": -1.17, "C16": 0.75, "O17": -1.14, "C18": 0.34, "O19": -1.08}, "work_function_eV": {"clean": 4.91, "with_it": 4.58}, "d_band_centre_of_the_bonded_atoms_when_clean_eV": -0.83, "moment_of_the_cell_μB": 0.55, "largest_move_of_a_slab_atom_Å": 0.24, "wavenumbers_cm-1": "171i 61 80 103 111 117 132 156 163 169 186 233 236 243 251 261 267 316 337 370 377 397 419 422 453 462 476 532 542 634 753 830 880 957 986 994 1013 1056 1190 1235 1328 1345 1347 1400 1407 1416 1428 1440 1460 1793 2892 2921 2948 2973 3013 3026 3056", "structure_Å": "Ru1 0.00 0.00 1.88; C2 -1.11 4.07 3.11; H3 -0.68 5.08 3.05; H4 -2.12 4.08 2.66; H5 -1.23 3.80 4.17; C6 -0.23 3.04 2.46; O7 -0.82 1.89 2.23; C8 1.17 3.26 2.39; H9 1.51 4.17 2.88; C10 2.20 2.32 2.06; C11 3.49 2.46 2.85; H12 4.33 1.92 2.39; H13 3.32 2.02 3.85; H14 3.77 3.52 2.97; O15 1.96 0.95 1.81; C16 -2.96 -0.27 1.86; O17 -2.45 -0.40 2.92; C18 0.07 -1.98 1.63; O19 -0.51 -2.93 2.19; Al(s) -1.12 -0.83 -0.17; Al(s) 1.44 0.85 -0.05; Ru(s) -1.04 1.76 0.06; Ru(s) 1.35 -1.78 0.08; Ru(s) 1.43 3.50 0.20; Ru(s) -3.54 -0.01 0.11; Ru(s) -1.03 -3.46 0.07"}}, "notes": ["Whatever has over nine atoms other than H is in a wider cell than the rest. Each energy is taken against its own cell's clean slab."], "doubts": ["Some of these results are doubtful; see the notes after them."], "notes_on_the_results": {"doubts": ["The top has a moment, but r²SCAN+rVV10 would make the whole slab a magnet. So that method ran without spin, and its energy includes rev-vdW-DF2's change with spin, of -0.01 eV."]}, "run_times": ["a search for a fragment's poses with the learned potential PET-MAD (131 atoms): 1,912 s on 16 vCPUs (Intel Xeon).", "a search for a step's saddles with the learned potential PET-MAD (131 atoms): 2,063 s on 16 vCPUs (AMD EPYC).", "rev-vdW-DF2 search for a saddle and its ends in our DFT code, with the learned potential PET-MAD choosing the steps (131 atoms): 5,481 s on 16 vCPUs (Intel Xeon).", "rev-vdW-DF2 relaxation of a slab in our DFT code (112 atoms): 59 s on 16 vCPUs (Intel Xeon).", "rev-vdW-DF2 single point on a slab in our DFT code, with a search for lower electronic states, 3 runs (112 to 131 atoms): 43 to 1,091 s each on 16 vCPUs (AMD EPYC, Intel Xeon).", "r²SCAN+rVV10 single point on a slab in our DFT code, with a search for lower electronic states, 2 runs (112 to 131 atoms): 177 to 809 s each on 16 vCPUs (AMD EPYC, Intel Xeon).", "optB88-vdW single point on a slab in our DFT code, with a search for lower electronic states (112 atoms): 302 s on 16 vCPUs (Intel Xeon).", "RPBE single point on a slab in our DFT code, with a search for lower electronic states (112 atoms): 69 s on 16 vCPUs (AMD EPYC).", "searches for saddles and their ends with a learned potential, and not DFT (131 atoms): 28 s on one shared H100.", "rev-vdW-DF2 single point on a slab in our DFT code, with a search for lower electronic states (131 atoms): 436 s on 32 vCPUs (Intel Xeon).", "optB88-vdW single point on a slab in our DFT code, with a search for lower electronic states (131 atoms): 451 s on 32 vCPUs (Intel Xeon).", "RPBE single point on a slab in our DFT code, with a search for lower electronic states (131 atoms): 227 s on 32 vCPUs (AMD EPYC).", "rev-vdW-DF2 force constants of an adsorbate by finite differences in our DFT code, 4 runs (131 atoms): 1,358 to 3,935 s each on 16 vCPUs (AMD EPYC, Intel Xeon)."]}